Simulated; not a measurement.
{"formula": "Ca2Pd3Si2", "space_group": "C2/m", "property": "plasma frequency and Fermi velocity", "method": {"name": "r²SCAN", "program": "The DFT code and BoltzTraP2 26.3.1", "known_error": "In our tests on 28 metals, its plasma frequencies missed the measured ones by 13% in the median and were mostly too high, most of all in the magnets Fe and FeSn, at 1.7 and 2.6 times the measured."}, "notes": ["BoltzTraP2 interpolated the bands from 1113 irreducible k-points. The sums over the Fermi surface are at 300 K, without spin–orbit coupling. The plasma frequency is Drude's, unscreened. All electrons are taken to have one mean free path λ, which isn't calculated. Correlations that make electrons heavier are left out."], "structure": {"cell": {"a": 10.783, "b": 3.857, "c": 7.06, "beta": 114.74}, "sites": [["Ca", "4i", 0.3704, 0, 0.2322], ["Pd", "2a", 0, 0, 0], ["Pd", "4i", 0.145, 0, 0.428], ["Si", "4i", 0.3529, 0, 0.7735]], "relaxed_in": "r²SCAN", "starting_structure": "a calculated one from the Alexandria database"}, "values": {"plasma_frequency_eV": 3.52, "rms_fermi_velocity_1e5_m_per_s": 5.94, "resistivity_times_mean_free_path_1e-16_ohm_m2": 25.7, "lowest_plasma_frequency_eV": 1.1, "highest_plasma_frequency_eV": 5.3, "resistivity_times_mean_free_path_along_best_axis_1e-16_ohm_m2": 12.0, "resistivity_times_mean_free_path_along_worst_axis_1e-16_ohm_m2": 189}, "ground_state": {"method": "r²SCAN", "program": "dft", "energy_above_hull_meV_per_atom": 66, "magnetic_order": "none"}, "notes_on_the_results": {"notes": ["The plasma frequency is 5.30 eV along b, 2.82 at 13° from the normal to the ab plane and 1.10 at 13° from a, with a root mean square of 3.52. On their own k-mesh, these sums have 0.26 states per eV and atom at the Fermi level.", "The resistivity times λ is 12.0 × 10⁻¹⁶ Ω m² along b, 36.0 at 13° from the normal to the ab plane and 189 at 13° from a, with a harmonic mean of 25.7."]}, "run_times": {"this_property": ["r²SCAN single point with band energies, 5 runs (7 atoms, 384 k-points): from 6 s (bands at 320 k-points) to 19 s (bands at 1,113 k-points) on 16 vCPUs (AMD EPYC), summing to 62 s.", "BoltzTraP2, band interpolation and Boltzmann transport, 3 runs (7 atoms, 4 bands): from 5 s (164 irreducible k-points) to 9 s (1,113 irreducible k-points) on 4 vCPUs (AMD EPYC), summing to 20 s.", "Together these used 18 vCPU-minutes."]}}